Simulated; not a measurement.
{"formula": "Rb2AuSbS4", "space_group": "Pbcm", "property": "phonon spectrum", "method": {"name": "harmonic phonons by finite displacements in r²SCAN+rVV10", "program": "Our DFT code for the forces and phonopy 4.13 for the interpolation, with our own scripts for the force constants and sums", "known_error": "In our tests of r²SCAN, 11 of 136 crystals with a measured structure had an imaginary mode, and in 7 crystals whose lowest mode was at 20i to 73i cm⁻¹, VASP's lay within 9 cm⁻¹ of it."}, "notes": ["The force constants are from frozen waves at 8 distinct wavevectors, on a superlattice that is at least 13 Å across.", "The LO–TO splitting is from Born charges and ε∞ found by perturbation theory in our DFT code with r²SCAN.", "The optical frequencies at Γ are without the shift of the longitudinal modes.", "The zone's boundary is listed only where a wave doubles the cell.", "The dispersion's lines are in the reciprocal axes of the conventional cell, and run from Γ up to the wave that doubles the primitive cell. A point with * is interpolated, which is least sure for the lowest branches, and can make a real mode imaginary. At ζ = 0 the longitudinal modes have their shift for that direction. Only the lowest and the highest modes are listed, and … stands for the rest.", "A negative frequency is an imaginary one.", "Wavevectors q are in the reciprocal axes of the conventional cell.", "The values leave out spin–orbit coupling.", "The remaining notes are on the crystal's structure and ground state.", "The gap in r²SCAN+rVV10 is typically 20 to 30% too narrow, by our tests."], "caution": "Some of these results are doubtful; see the notes after them.", "structure": {"cell": {"a": 6.699, "b": 20.055, "c": 7.159}, "sites": [["Rb", "4d", 0.0959, 0.17, 0.25], ["Rb", "4d", 0.3014, 0.488, 0.25], ["Au", "4c", 0.6019, 0.25, 0], ["Sb", "4d", 0.2058, 0.8902, 0.25], ["S", "4d", 0.0997, 0.3373, 0.25], ["S", "4d", 0.1962, 0.0058, 0.25], ["S", "8e", 0.3957, 0.636, 0.0214]], "relaxed_in": "r²SCAN+rVV10", "starting_structure": "a calculated one from the Materials Project"}, "values": {"has_imaginary_modes": true, "most_imaginary_frequency_cm-1": -11, "most_imaginary_at": "q = (1/2, 0, 0)", "highest_frequency_cm-1": 425, "optical_frequencies_at_gamma_cm-1": [8, 20, 20, 22, 28, 30, 30, 30, 31, 32, 35, 37, 39, 39, 40, 40, 41, 43, 48, 48, 48, 49, 52, 53, 55, 60, 60, 63, 63, 65, 66, 68, 70, 73, 75, 75, 79, 91, 92, 92, 93, 93, 93, 93, 97, 101, 105, 106, 110, 112, 114, 114, 116, 144, 144, 145, 145, 150, 152, 152, 155, 155, 155, 161, 162, 178, 180, 181, 183, 330, 330, 338, 338, 338, 339, 345, 348, 350, 350, 357, 360, 360, 360, 361, 361, 388, 389, 391, 396, 406, 408, 409, 422], "highest_longitudinal_frequency_at_gamma_cm-1": 425, "frequencies_at_zone_boundary_cm-1": {"q = (1/2, 0, 0)": [-11, 10, 17, 19, 19, 20, 24, 27, 32, 33, 35, 36, 37, 38, 38, 42, 42, 43, 45, 47, 48, 49, 54, 55, 58, 59, 59, 59, 60, 62, 62, 64, 65, 66, 69, 70, 78, 81, 82, 85, 88, 88, 91, 91, 92, 95, 95, 95, 102, 106, 110, 113, 114, 114, 114, 115, 143, 144, 144, 146, 148, 150, 152, 154, 156, 157, 160, 162, 180, 182, 183, 184, 330, 330, 338, 338, 338, 340, 345, 347, 349, 350, 358, 358, 359, 359, 360, 360, 387, 394, 394, 400, 406, 409, 411, 418], "q = (1/2, 1/2, 0)": [-5, -5, 19, 19, 21, 21, 26, 26, 34, 34, 37, 37, 38, 38, 39, 39, 40, 40, 46, 46, 47, 47, 55, 55, 57, 57, 59, 59, 61, 61, 63, 63, 66, 66, 71, 71, 80, 80, 84, 84, 88, 88, 91, 91, 94, 94, 95, 95, 104, 104, 111, 111, 114, 114, 114, 114, 144, 144, 145, 145, 149, 149, 152, 152, 156, 156, 161, 161, 181, 181, 183, 183, 330, 330, 338, 338, 339, 339, 346, 346, 349, 349, 358, 358, 359, 359, 360, 360, 389, 389, 398, 398, 407, 407, 415, 415], "q = (0, 1/2, 0)": [4, 4, 10, 10, 25, 25, 27, 27, 27, 27, 30, 30, 31, 31, 38, 38, 39, 39, 40, 40, 43, 43, 49, 49, 52, 52, 54, 54, 59, 59, 62, 62, 67, 67, 68, 68, 75, 75, 79, 79, 92, 92, 93, 93, 93, 93, 95, 95, 103, 103, 108, 108, 114, 114, 115, 115, 144, 144, 145, 145, 151, 151, 153, 153, 155, 155, 161, 161, 180, 180, 183, 183, 330, 330, 338, 338, 338, 338, 348, 348, 350, 350, 360, 360, 360, 360, 361, 361, 389, 389, 395, 395, 408, 408, 422, 422], "q = (0, 0, 1/2)": [14, 14, 16, 16, 28, 28, 33, 33, 34, 34, 35, 35, 41, 41, 43, 43, 46, 46, 47, 47, 52, 52, 55, 55, 57, 57, 59, 59, 62, 62, 62, 62, 72, 72, 74, 74, 76, 76, 79, 79, 90, 90, 95, 95, 96, 96, 101, 101, 111, 111, 115, 115, 121, 121, 122, 122, 132, 132, 133, 133, 150, 150, 150, 150, 159, 159, 162, 162, 178, 178, 180, 180, 334, 334, 334, 334, 341, 341, 342, 342, 353, 353, 353, 353, 374, 374, 376, 376, 387, 387, 387, 387, 406, 406, 409, 409], "q = (0, 1/2, 1/2)": [15, 15, 15, 15, 31, 31, 31, 31, 35, 35, 35, 35, 43, 43, 43, 43, 46, 46, 46, 46, 53, 53, 53, 53, 58, 58, 58, 58, 62, 62, 62, 62, 72, 72, 72, 72, 77, 77, 77, 77, 94, 94, 94, 94, 98, 98, 98, 98, 113, 113, 113, 113, 122, 122, 122, 122, 133, 133, 133, 133, 150, 150, 150, 150, 160, 160, 160, 160, 179, 179, 179, 179, 334, 334, 334, 334, 342, 342, 342, 342, 353, 353, 353, 353, 375, 375, 375, 375, 387, 387, 387, 387, 408, 408, 408, 408], "q = (1/2, 0, 1/2)": [29, 29, 32, 32, 35, 35, 36, 36, 38, 38, 38, 38, 41, 41, 44, 44, 50, 50, 52, 52, 54, 54, 56, 56, 57, 57, 58, 58, 62, 62, 65, 65, 70, 70, 71, 71, 82, 82, 85, 85, 87, 87, 90, 90, 98, 98, 101, 101, 113, 113, 114, 114, 123, 123, 124, 124, 131, 131, 131, 131, 150, 150, 151, 151, 158, 158, 161, 161, 179, 179, 180, 180, 335, 335, 335, 335, 342, 342, 342, 342, 353, 353, 353, 353, 373, 373, 373, 373, 389, 389, 390, 390, 408, 408, 409, 409], "q = (1/2, 1/2, 1/2)": [31, 31, 31, 31, 36, 36, 36, 36, 38, 38, 38, 38, 42, 42, 42, 42, 52, 52, 52, 52, 55, 55, 55, 55, 57, 57, 57, 57, 62, 62, 62, 62, 71, 71, 71, 71, 84, 84, 84, 84, 89, 89, 89, 89, 100, 100, 100, 100, 113, 113, 113, 113, 124, 124, 124, 124, 131, 131, 131, 131, 150, 150, 150, 150, 159, 159, 159, 159, 180, 180, 180, 180, 335, 335, 335, 335, 342, 342, 342, 342, 353, 353, 353, 353, 373, 373, 373, 373, 389, 389, 389, 389, 408, 408, 408, 408]}, "dispersion_cm-1": {"(ζ, 0, 0)": {"ζ = 0": [0, 0, 0, 8, 20, 20, 22, 28, 30, 30, 30, 31, 32, 35, 37, 39, 39, 40, "…", 406, 406, 408, 409, 425], "ζ = 1/4*": [5, 11, 20, 20, 22, 25, 26, 28, 29, 30, 30, 34, 35, 36, 38, 40, "…", 403, 406, 408, 410, 420], "ζ = 1/2": [-11, 10, 17, 19, 19, 20, 24, 27, 32, 33, 35, 36, 37, 37, 38, "…", 400, 406, 409, 411, 418]}, "(0, ζ, 0)": {"ζ = 0": [0, 0, 0, 8, 20, 20, 22, 28, 30, 30, 30, 31, 32, 35, 37, 39, 39, 40, "…", 396, 408, 409, 422, 422], "ζ = 1/4*": [2, 5, 7, 14, 15, 24, 24, 28, 29, 30, 30, 31, 32, 33, 38, 38, 39, "…", 396, 408, 408, 422, 422], "ζ = 1/2": [4, 4, 10, 10, 25, 25, 27, 27, 27, 27, 30, 30, 31, 31, 38, 38, 39, 39, 41, 41, 43, 43, 49, 49, 52, 52, 54, 54, 59, 59, "…", 361, 361, 389, 389, 395, 395, 408, 408, 422, 422]}, "(0, 0, ζ)": {"ζ = 0": [0, 0, 0, 8, 20, 20, 22, 28, 30, 30, 30, 31, 32, 35, 39, 39, 39, 40, "…", 396, 406, 408, 409, 422], "ζ = 1/8*": [-2, 6, 9, 17, 22, 25, 26, 28, 30, 31, 31, 34, 35, 39, 39, 39, "…", 395, 406, 408, 408, 420], "ζ = 1/4*": [3, 9, 15, 21, 24, 30, 31, 31, 33, 33, 35, 38, 38, 39, 40, "…", 393, 406, 408, 408, 415], "ζ = 1/2": [14, 14, 16, 16, 28, 28, 33, 33, 34, 34, 35, 35, 41, 41, 43, 43, 46, 46, 47, 47, 52, 52, 55, 55, 57, 57, 59, 59, 62, 62, "…", 376, 376, 387, 387, 387, 387, 406, 406, 409, 409]}}, "density_of_states": {"bin_width_cm-1": 25, "percent_of_modes": [3, 18, 17, 11, 9, 6, 7, 4, 0, 0, 0, 0, 0, 9, 8, 4, 4], "percent_imaginary": "<0.1"}, "mean_frequency_cm-1": null, "zero_point_energy_meV_per_atom": null, "vibrational_entropy_J_per_K_mol_atoms": null, "isochoric_heat_capacity_J_per_K_mol_atoms": null}, "ground_state": {"method": "r²SCAN+rVV10", "program": "our DFT code", "energy_above_hull_meV_per_atom": 10, "magnetic_order": "none"}, "notes_on_the_results": {"notes": ["There are imaginary modes at 2 of the 8 wavevectors that were calculated. The lowest calculated mode is 11i cm⁻¹ at q = (1/2, 0, 0). It has 48% of its kinetic energy on S, 28% on Rb and 21% on Sb. S moves furthest. So the crystal would probably distort at 0 K, unless zero-point motion prevents it. Heat can make such a structure stable, which harmonic phonons can't show.", "The sums over the modes don't count as values, since they need every mode to be real. With every imaginary mode taken as a real one of the same size, the sums over the zone give a mean frequency of 155 cm⁻¹, a zero-point energy of 28.9 meV per atom, and at 298 K an entropy of 42.2 and a heat capacity of 23.2 J/(K·mol of atoms). The lowest gap in the spectrum runs from 124 to 131 cm⁻¹."]}, "run_times": {"this_property": ["Our DFT code, r²SCAN+rVV10 single point, 124 runs: from 28 s (32 atoms, 64 k-points) to 4.7 min (64 atoms, 32 k-points) on 16 vCPUs, summing to 4.4 h.", "Our DFT code, r²SCAN DFPT permittivity and Born charges with their ground state (32 atoms, 18 k-points, further k-points of its own for the field's response): 3.3 min on 16 vCPUs (Intel Xeon).", "phonopy, phonon spectrum and thermal properties from given force constants (32 atoms): 4 s on 4 vCPUs (AMD EPYC).", "phonopy, phonon density of states from given force constants (32 atoms): 2 s on 4 vCPUs (AMD EPYC).", "phonopy, phonon dispersion from given force constants (32 atoms): 1 s on 4 vCPUs (AMD EPYC).", "Together these used 72 vCPU-hours."]}}